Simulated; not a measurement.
{"formula": "Ag5AuZn2", "space_group": "Pbam", "property": "plasma frequency and Fermi velocity", "method": {"name": "r²SCAN", "program": "The DFT code and BoltzTraP2 26.3.1", "known_error": "In our tests on 28 metals, its plasma frequencies missed the measured ones by 13% in the median and were mostly too high, most of all in the magnets Fe and FeSn, at 1.7 and 2.6 times the measured."}, "notes": ["BoltzTraP2 interpolated the bands from 6400 irreducible k-points. The sums over the Fermi surface are at 300 K, without spin–orbit coupling. The plasma frequency is Drude's, unscreened. All electrons are taken to have one mean free path λ, which isn't calculated. Correlations that make electrons heavier are left out."], "structure": {"cell": {"a": 5.729, "b": 11.467, "c": 4.017}, "sites": [["Ag", "2a", 0, 0, 0], ["Ag", "4g", 0.0189, 0.249, 0], ["Ag", "4h", 0.235, 0.8717, 0.5], ["Au", "2c", 0, 0.5, 0], ["Zn", "4h", 0.2326, 0.6209, 0.5]], "relaxed_in": "r²SCAN", "starting_structure": "a calculated one from the Alexandria database"}, "values": {"plasma_frequency_eV": 6.95, "rms_fermi_velocity_1e5_m_per_s": 10.9, "resistivity_times_mean_free_path_1e-16_ohm_m2": 11.6, "lowest_plasma_frequency_eV": 6.8, "highest_plasma_frequency_eV": 7.13, "resistivity_times_mean_free_path_along_best_axis_1e-16_ohm_m2": 11.2, "resistivity_times_mean_free_path_along_worst_axis_1e-16_ohm_m2": 12.1}, "ground_state": {"method": "r²SCAN", "program": "dft", "energy_above_hull_meV_per_atom": 24, "magnetic_order": "none"}, "notes_on_the_results": {"notes": ["The plasma frequency is 7.13 eV along c, 6.93 along b and 6.80 along a, with a root mean square of 6.95. On their own k-mesh, these sums have 0.26 states per eV and atom at the Fermi level.", "The resistivity times λ is 11.2 × 10⁻¹⁶ Ω m² along c, 11.6 along b and 12.1 along a, with a harmonic mean of 11.6."]}, "run_times": {"this_property": ["r²SCAN single point with band energies, 26 runs (16 atoms, 180 k-points): from 10 s (bands at 64 k-points) to 2.1 min (bands at 582 k-points) on 16 vCPUs, summing to 17 min.", "BoltzTraP2, band interpolation and Boltzmann transport, 5 runs (16 atoms): from 17 s (9 bands, 360 irreducible k-points) to 49 s (10 bands, 2,376 irreducible k-points) on 4 vCPUs (Intel Xeon), summing to 2.4 min.", "BoltzTraP2, band interpolation and Boltzmann transport (16 atoms, 10 bands, 6,400 irreducible k-points): 2.5 min on 32 vCPUs (AMD EPYC).", "Together these used 6.0 vCPU-hours."]}}